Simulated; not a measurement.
{"formula": "Pd2Pt6B", "space_group": "Fm-3m", "property": "optical response and colour of a metal", "method": {"name": "r²SCAN", "program": "dft", "known_error": "In our tests on 21 metals, its reflectance near 633 nm missed the measured one by 4 percentage points in the median, but by 19 to 28 in copper, TiN and AuAl₂, and in an earlier test by 38 in VN."}, "notes": ["The spectrum is that of independent particles, without local fields or spin–orbit coupling. The free electrons' damping isn't calculated, but taken as 0.1 eV. The transitions between bands are smeared by 0.1 eV, and their lifetimes, which would smooth peaks and dips, are left out.", "A reflectance is a flat surface's at normal incidence, and the colour is that of its mirror reflection in daylight. They and ε are means over polarisations. The film is free-standing and has that mean ε, and the sunlight is AM1.5G. The sphere is far smaller than the wavelength, and a value for a range is a mean over photon energy.", "The lowest plasmon is taken as the first energy at which ε₁ rises through zero with an ε₂ under 2, or under 5 if that zero is sharp."], "structure": {"cell": {"a": 8.066}, "sites": [["Pd", "8c", 0.25, 0.25, 0.25], ["Pt", "24e", 0.2577, 0, 0], ["B", "4a", 0, 0, 0]], "relaxed_in": "r²SCAN", "starting_structure": "a calculated one from the Alexandria database"}, "values": {"unscreened_plasma_energy_of_free_electrons_eV": 5.7, "lowest_plasmon_eV": null, "interband_onset_eV": null, "reflectance_percent": {"450 nm": 60, "550 nm": 69, "633 nm": 70, "650 nm": 71}, "permittivity_at_633_nm": {"ε1": -14, "ε2": 19}, "interband_ε2": {"0.5 eV": 181, "0.75 eV": 74, "1 eV": 43, "1.25 eV": 30, "1.5 eV": 23, "2 eV": 18, "3 eV": 9.4, "5 eV": 5.8}, "plasmonic_quality_−ε1/ε2_at_633_nm": 0.76, "colour_CIELAB": {"L*": 86, "a*": -1, "b*": 7, "C*": 7}, "sunlight_absorbed_by_an_opaque_piece_percent": 26, "daylight_through_a_10_nm_film_percent": 25, "absorption_of_a_small_sphere_in_water_um2_per_um3": {"400 to 700 nm": 18, "700 to 1350 nm": 2.9}, "mean_interband_ε2_from_800_to_2500_nm": 58}, "ground_state": {"method": "r²SCAN", "program": "dft", "energy_above_hull_meV_per_atom": 29, "magnetic_order": "none"}, "notes_on_the_results": {"notes": ["The mean ε₁ first rises through zero at 5.60 eV, but with an ε₂ of 5.5 that is too damped to count as a plasmon. The mean ε has no plasmon up to 24 eV.", "The mean ε₂ of the transitions between bands is already over 1 at 0.3 eV, the lowest energy that is looked at, so no onset is given.", "The absorption of a small sphere of it in water has no strong, clear peak between 0.5 and 5 eV, but rises to 70 μm² per μm³ by 5 eV. The sphere's plasmon needs ε₁ near −3.5 and a small ε₂."]}, "run_times": {"this_property": ["r²SCAN single point with independent-particle optics (9 atoms, 8×8×8 k-mesh, 157 bands, k·p interpolation between the k-points): 71 s on 4 vCPUs (AMD EPYC)."]}}